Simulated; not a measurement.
{"material": "amorphous SiO₂/largely crystalline HfO₂ with an oxide layer of 50% Ca and 50% Pr", "family": "dipole layers between amorphous silica and largely crystalline hafnia", "design": {"dopant": "Pr", "codopant": "Ca", "share": 50}, "added_cations_1e14_per_cm2": {"Ca": 3.63, "Pr": 3.63}, "method": "Learned potentials made this structure. NEP89 quenched the two films, and PET-MAD relaxed them, and then, with every mass set to 25 u, melted the middle of the stack at 5000 K, held it at 3200 K for 4.5 ps, cooled it to 1400 K in 9 ps and then to 100 K, and relaxed it. r²SCAN in our DFT code at 500 eV (PAW, Γ point, dipole correction) then relaxed it for up to 12 steps, towards 0.12 eV/Å. Atoms tagged 0 stayed where the potentials put them, and those tagged 2 moved as one body. The undoped stacks' and crystalline oxides' values were calculated beforehand in our DFT code, with the same PAW files. A threshold shift is the vacuum step of a blank, which is the same stack with a layer of HfO₂, less this stack's. The learned potential is poor for open 4f shells, so it melted La in place of Pr, and only the DFT relaxation tells the two apart. There Pr is trivalent, with its 4f electrons held in the core, so their levels are left out of the gap.", "check_against_measurements": "This method missed its check: for six elements, differences between mean shifts were 0.32 V off, where 0.25 was allowed and predicting no change gives 0.44. That supports a large change's direction, and not its size. The other quantities are unchecked. No measured shift was compared for Ca. No measured shift was compared for Pr.", "limits": "There is no silicon channel, gate metal or fixed charge, and the layer was put at the interface by hand. The potentials have no explicit long-range electrostatics. PET-MAD's energies favour large dipoles more than r²SCAN's do, so it probably exaggerates differences between layers. The slab's free faces can set its gap. The melt's height is fixed by an assumed volume for each oxide, which the added thickness mostly repeats.", "note": "This is one small glass. Its step scatters from glass to glass by 0.6 to 1.2 V, depending on the layer, so only the mean of many is a prediction. A state's shares are as our DFT code divides it among the atoms, and another division would give other shares.", "caution": "Some of these results are doubtful; see the notes after them.", "zero_of_the_shifts": "The blank only adds HfO₂ to HfO₂, which should shift nothing, yet its vacuum step lies 0.26 ± 0.05 V from that of the stack with no layer, for an unknown cause. So the zero of these shifts is unsure by about that much, and those from the blank were mostly more negative than the measured ones.", "threshold_shift_of_all_cells_V": {"mean": -0.807, "standard_error": 0.086, "cells": 125, "mean_from_the_stack_with_no_layer": -0.549}, "r2SCAN": {"vacuum_step_hafnia_less_silica_eV": -1.724, "slab_gap_eV": 3.431, "highest_filled_state_shares": {"Si": 0.04, "O": 0.95, "Hf": 0.0, "Ca": 0.0, "Pr": 0.01}, "lowest_empty_state_shares": {"Si": 0.0, "O": 0.45, "Hf": 0.55, "Ca": 0.0, "Pr": 0.0}, "threshold_shift_V": 0.184, "largest_force_left_eV_per_angstrom": 0.097, "dopants": {"Ca": {"effective_coordination_number": 5.24, "oxygen_bond_angstrom": 2.361, "share_of_its_oxygens_on_Si": 0.53, "share_of_its_oxygens_on_Hf": 0.53}, "Pr": {"effective_coordination_number": 5.39, "oxygen_bond_angstrom": 2.408, "share_of_its_oxygens_on_Si": 0.33, "share_of_its_oxygens_on_Hf": 0.71}}, "Si_O_Si_bridges": 42, "oxygens_on_one_Si": 12, "O_O_bonds": 0}, "structure_from_the_learned_potentials": {"cell_angstrom": [10.5, 10.5, 29.0], "elements": "Si O Si O O O O Si Si Si O Si Si O O O O O Si O O O Si Si O O Si O O Si Si O Si O O O O O Si O O Si O O O O O Si Si O O O O Si Si O O O O O O Si Si O O O O Si O Si O O O Hf Hf O Hf Hf O Hf Hf O O O O O O O O O Hf Hf Hf O O O O O O O Hf Hf Hf Hf O O O O Hf O O O Hf O O Hf O O O O O Hf O O O O O Hf O O O O Hf O Hf Hf Hf Hf O O O O O Hf Ca Pr Ca O O Pr O O O O Pr Pr O O Ca Ca O O", "tags": "111110010000110110011101010101100001001110000101001011000001110010111011222111211211211111222111121211121212111112122212112122121112111112111221111111111111111111", "positions_angstrom": [[6.266, 5.888, 9.483], [0.426, 10.212, 12.245], [2.142, 2.732, 12.939], [5.992, 1.458, 11.954], [7.256, 0.113, 9.952], [4.228, 0.771, 5.951], [3.615, 0.023, 8.305], [0.831, 7.007, 9.787], [8.544, 1.323, 6.067], [1.654, 8.799, 6.571], [7.317, 7.693, 6.048], [6.32, 3.353, 6.103], [1.997, 5.093, 14.832], [7.267, 2.997, 9.918], [10.498, 6.438, 8.492], [0.712, 4.439, 15.641], [7.283, 5.489, 10.702], [3.289, 8.769, 6.402], [4.272, 9.977, 6.92], [5.546, 9.509, 11.988], [8.304, 3.544, 12.359], [3.113, 5.536, 15.938], [1.027, 1.058, 5.782], [5.878, 3.067, 9.102], [3.034, 5.487, 7.968], [4.711, 2.333, 9.929], [7.544, 6.204, 6.69], [9.764, 0.241, 9.863], [8.376, 9.32, 7.931], [4.839, 9.372, 13.499], [8.108, 4.034, 10.866], [3.107, 3.1, 7.077], [0.102, 6.146, 6.912], [7.594, 2.522, 5.518], [7.888, 10.376, 5.651], [9.582, 3.921, 10.167], [9.104, 5.886, 6.383], [1.35, 9.315, 8.113], [4.783, 2.454, 11.568], [1.038, 3.254, 11.789], [2.409, 7.31, 9.588], [2.081, 4.222, 7.612], [1.308, 1.248, 7.388], [0.946, 4.78, 6.605], [2.177, 1.953, 5.004], [5.268, 3.799, 12.283], [8.712, 1.345, 7.711], [6.722, 0.083, 11.526], [7.343, 9.203, 6.651], [6.665, 4.953, 6.11], [6.126, 9.129, 14.501], [1.139, 9.95, 5.524], [3.864, 8.082, 13.512], [3.495, 6.078, 9.467], [8.544, 0.18, 8.835], [5.803, 9.532, 7.043], [6.145, 2.661, 7.581], [0.892, 7.412, 6.262], [7.179, 6.339, 8.269], [1.929, 6.268, 13.746], [1.403, 3.773, 9.061], [0.655, 4.19, 10.457], [2.012, 0.276, 8.499], [4.918, 3.121, 5.266], [3.332, 5.142, 10.746], [10.025, 1.533, 5.422], [1.723, 0.34, 10.073], [0.448, 9.986, 10.687], [5.437, 4.602, 8.987], [3.613, 2.255, 5.777], [4.981, 6.868, 9.703], [8.738, 9.15, 15.45], [2.107, 9.655, 22.147], [9.113, 7.984, 23.278], [0.374, 5.547, 21.669], [3.253, 10.047, 17.042], [9.168, 2.637, 21.069], [7.628, 0.138, 14.66], [9.122, 4.558, 22.175], [5.553, 7.329, 19.074], [7.611, 0.178, 18.896], [7.363, 6.739, 23.405], [7.014, 3.387, 16.592], [7.306, 1.097, 20.792], [5.611, 1.592, 22.852], [1.683, 9.601, 19.382], [5.752, 5.517, 17.965], [3.333, 2.019, 12.131], [10.468, 6.971, 15.511], [7.475, 6.154, 19.683], [3.854, 0.256, 22.684], [7.355, 0.256, 22.696], [5.61, 7.992, 23.271], [2.21, 1.746, 19.136], [3.839, 3.647, 20.601], [0.627, 0.796, 16.896], [0.363, 3.655, 20.654], [3.865, 9.178, 23.988], [0.285, 6.611, 19.746], [9.113, 1.588, 22.868], [10.436, 8.673, 16.363], [2.528, 0.641, 15.5], [3.636, 0.047, 18.911], [3.873, 5.55, 21.668], [3.761, 6.183, 19.648], [2.112, 1.592, 22.85], [7.142, 8.741, 19.411], [2.102, 7.085, 21.471], [7.201, 4.306, 18.428], [4.023, 1.092, 20.826], [1.452, 9.348, 15.195], [5.59, 0.364, 18.426], [2.102, 2.654, 21.063], [5.624, 4.564, 22.165], [8.816, 1.767, 14.545], [0.352, 0.254, 22.695], [5.604, 7.084, 21.465], [3.863, 6.737, 23.408], [7.95, 10.493, 12.597], [0.359, 9.174, 23.996], [1.541, 4.712, 18.3], [0.467, 0.635, 18.89], [7.352, 9.177, 23.996], [4.019, 8.672, 19.52], [2.122, 4.562, 22.166], [0.364, 6.733, 23.414], [6.1, 1.418, 14.91], [7.378, 5.548, 21.667], [7.438, 3.684, 20.524], [1.416, 1.78, 14.029], [9.498, 9.624, 18.806], [5.612, 9.657, 22.136], [5.803, 1.764, 16.824], [1.495, 7.546, 17.556], [0.234, 5.763, 17.287], [8.947, 7.715, 19.489], [5.589, 2.649, 21.008], [2.109, 7.987, 23.276], [9.124, 4.569, 17.723], [9.151, 1.804, 19.037], [0.33, 1.168, 20.917], [9.116, 7.081, 21.47], [9.107, 9.651, 22.15], [2.173, 7.616, 19.456], [6.78, 3.506, 13.981], [4.271, 5.824, 12.785], [3.34, 7.907, 16.008], [5.756, 2.859, 18.854], [0.284, 8.358, 10.503], [9.626, 2.606, 16.406], [2.747, 3.949, 13.845], [9.148, 7.254, 17.601], [3.849, 0.012, 14.149], [6.188, 5.766, 14.316], [3.585, 4.188, 17.896], [7.037, 7.182, 15.713], [0.69, 5.78, 10.849], [7.669, 0.687, 16.949], [9.738, 1.672, 12.546], [1.355, 8.317, 13.206], [5.389, 7.885, 17.192], [3.803, 2.101, 16.514]]}, "structure_after_r2SCAN": {"cell_angstrom": [10.5, 10.5, 29.0], "elements": "Si O Si O O O O Si Si Si O Si Si O O O O O Si O O O Si Si O O Si O O Si Si O Si O O O O O Si O O Si O O O O O Si Si O O O O Si Si O O O O O O Si Si O O O O Si O Si O O O Hf Hf O Hf Hf O Hf Hf O O O O O O O O O Hf Hf Hf O O O O O O O Hf Hf Hf Hf O O O O Hf O O O Hf O O Hf O O O O O Hf O O O O O Hf O O O O Hf O Hf Hf Hf Hf O O O O O Hf Ca Pr Ca O O Pr O O O O Pr Pr O O Ca Ca O O", "tags": "111110010000110110011101010101100001001110000101001011000001110010111011222111211211211111222111121211121212111112122212112122121112111112111221111111111111111111", "positions_angstrom": [[6.233, 5.916, 9.464], [0.386, 10.222, 12.233], [2.071, 2.738, 12.808], [5.912, 1.424, 11.864], [7.205, 0.134, 9.855], [4.228, 0.771, 5.951], [3.615, 0.023, 8.305], [0.826, 7.026, 9.771], [8.544, 1.323, 6.067], [1.654, 8.799, 6.571], [7.317, 7.693, 6.048], [6.32, 3.353, 6.103], [1.907, 5.075, 14.658], [7.228, 3.031, 9.918], [10.498, 6.438, 8.492], [0.605, 4.443, 15.443], [7.232, 5.534, 10.696], [3.289, 8.769, 6.402], [4.272, 9.977, 6.92], [5.458, 9.486, 11.816], [8.332, 3.619, 12.294], [3.007, 5.568, 15.76], [1.027, 1.058, 5.782], [5.852, 3.097, 9.083], [3.034, 5.487, 7.968], [4.661, 2.36, 9.86], [7.544, 6.204, 6.69], [9.734, 0.26, 9.891], [8.376, 9.32, 7.931], [4.746, 9.367, 13.318], [8.081, 4.099, 10.81], [3.107, 3.1, 7.077], [0.102, 6.146, 6.912], [7.594, 2.522, 5.518], [7.888, 10.376, 5.651], [9.526, 4.019, 10.055], [9.104, 5.886, 6.383], [1.35, 9.315, 8.113], [4.722, 2.446, 11.497], [0.954, 3.269, 11.699], [2.396, 7.328, 9.564], [2.081, 4.222, 7.612], [1.308, 1.248, 7.388], [0.946, 4.78, 6.605], [2.177, 1.953, 5.004], [5.223, 3.776, 12.216], [8.712, 1.345, 7.711], [6.642, 0.067, 11.404], [7.343, 9.203, 6.651], [6.665, 4.953, 6.11], [6.037, 9.15, 14.326], [1.139, 9.95, 5.524], [3.778, 8.074, 13.371], [3.483, 6.098, 9.448], [8.544, 0.18, 8.835], [5.803, 9.532, 7.043], [6.145, 2.661, 7.581], [0.892, 7.412, 6.262], [7.179, 6.339, 8.269], [1.863, 6.202, 13.533], [1.384, 3.776, 9.041], [0.596, 4.232, 10.391], [2.012, 0.276, 8.499], [4.918, 3.121, 5.266], [3.31, 5.149, 10.705], [10.025, 1.533, 5.422], [1.707, 0.355, 10.068], [0.44, 10.004, 10.679], [5.418, 4.631, 8.95], [3.613, 2.255, 5.777], [4.956, 6.899, 9.673], [8.677, 9.164, 15.229], [2.029, 9.736, 21.887], [9.035, 8.064, 23.017], [0.296, 5.628, 21.409], [3.188, 10.09, 16.835], [9.09, 2.712, 20.811], [7.547, 0.166, 14.495], [9.044, 4.638, 21.914], [5.479, 7.402, 18.824], [7.542, 0.22, 18.667], [7.286, 6.819, 23.145], [6.987, 3.39, 16.385], [7.247, 1.172, 20.54], [5.533, 1.672, 22.592], [1.616, 9.669, 19.166], [5.694, 5.588, 17.685], [3.252, 2.014, 12.011], [10.464, 7.032, 15.267], [7.395, 6.22, 19.429], [3.776, 0.337, 22.424], [7.277, 0.336, 22.436], [5.532, 8.073, 23.011], [2.126, 1.827, 18.888], [3.759, 3.729, 20.346], [0.544, 0.835, 16.669], [0.28, 3.73, 20.412], [3.788, 9.259, 23.727], [0.205, 6.679, 19.498], [9.036, 1.668, 22.607], [10.375, 8.722, 16.148], [2.442, 0.664, 15.283], [3.565, 0.12, 18.677], [3.796, 5.631, 21.407], [3.697, 6.248, 19.384], [2.035, 1.672, 22.589], [7.076, 8.798, 19.175], [2.024, 7.165, 21.21], [7.128, 4.372, 18.174], [3.942, 1.177, 20.576], [1.403, 9.381, 15.001], [5.528, 0.424, 18.227], [2.021, 2.733, 20.801], [5.546, 4.645, 21.904], [8.71, 1.79, 14.36], [0.275, 0.334, 22.434], [5.526, 7.164, 21.205], [3.785, 6.817, 23.148], [7.879, 10.466, 12.458], [0.281, 9.254, 23.736], [1.473, 4.799, 18.104], [0.398, 0.682, 18.655], [7.275, 9.257, 23.736], [3.95, 8.746, 19.292], [2.045, 4.642, 21.906], [0.286, 6.813, 23.154], [6.001, 1.431, 14.729], [7.301, 5.629, 21.407], [7.359, 3.757, 20.274], [1.315, 1.811, 13.895], [9.438, 9.66, 18.56], [5.534, 9.737, 21.875], [5.725, 1.799, 16.616], [1.404, 7.619, 17.338], [0.168, 5.796, 17.062], [8.876, 7.764, 19.218], [5.505, 2.728, 20.749], [2.032, 8.068, 23.016], [9.057, 4.625, 17.506], [9.091, 1.863, 18.768], [0.249, 1.247, 20.664], [9.038, 7.161, 21.209], [9.029, 9.732, 21.89], [2.11, 7.691, 19.21], [6.767, 3.548, 13.862], [4.204, 5.794, 12.75], [3.282, 7.96, 15.782], [5.654, 2.945, 18.612], [0.276, 8.374, 10.494], [9.527, 2.629, 16.232], [2.709, 3.921, 13.736], [9.049, 7.282, 17.333], [3.777, 0.028, 13.958], [6.141, 5.774, 14.18], [3.545, 4.234, 17.674], [6.988, 7.282, 15.524], [0.669, 5.805, 10.835], [7.601, 0.7, 16.728], [9.658, 1.682, 12.398], [1.171, 8.209, 13.081], [5.308, 7.987, 16.974], [3.726, 2.157, 16.352]]}, "notes_on_the_results": {"known_limit": "Where our DFT code holds a lanthanide's 4f shell in the core, it uses pslibrary's PAW files with an added f projector. That projector was set by agreement with VASP, so a repeat in VASP isn't wholly independent. "}, "run_times": ["melt and quench of 2 cells with the learned potential PET-MAD, 64 runs (162 atoms): 2,072 to 5,404 s each on 4 vCPUs (AMD EPYC, Intel Xeon).", "r²SCAN relaxation in our DFT code, 126 runs (162 atoms): 146 to 1,388 s each on 16 vCPUs (AMD EPYC, Intel Xeon).", "HSE06 single point in our DFT code, 4 runs (162 atoms): 453 to 1,267 s each on 16 vCPUs (AMD EPYC, Intel Xeon)."]}